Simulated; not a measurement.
{"formula": "Ti3TaC2N2", "space_group": "R-3m", "property": "plasma frequency and Fermi velocity", "method": {"name": "r²SCAN", "program": "The DFT code and BoltzTraP2 26.3.1", "known_error": "In our tests on 28 metals, its plasma frequencies missed the measured ones by 13% in the median and were mostly too high, most of all in the magnets Fe and FeSn, at 1.7 and 2.6 times the measured."}, "notes": ["BoltzTraP2 interpolated the bands from 765 irreducible k-points. The sums over the Fermi surface are at 300 K, without spin–orbit coupling. The plasma frequency is Drude's, unscreened. All electrons are taken to have one mean free path λ, which isn't calculated. Correlations that make electrons heavier are left out."], "structure": {"cell": {"a": 3.057, "c": 29.889}, "sites": [["Ti", "3a", 0, 0, 0], ["Ti", "6c", 0, 0, 0.2513], ["Ta", "3b", 0, 0, 0.5], ["C", "6c", 0, 0, 0.1227], ["N", "6c", 0, 0, 0.3734]], "relaxed_in": "r²SCAN", "starting_structure": "a calculated one, made by putting other elements into a structure from the Materials Project or the Crystallography Open Database and relaxing it with the learned potential PET-OMat"}, "values": {"plasma_frequency_eV": 6.39, "rms_fermi_velocity_1e5_m_per_s": 6.65, "resistivity_times_mean_free_path_1e-16_ohm_m2": 8.44, "lowest_plasma_frequency_eV": 6.37, "highest_plasma_frequency_eV": 6.4, "resistivity_times_mean_free_path_along_best_axis_1e-16_ohm_m2": 8.42, "resistivity_times_mean_free_path_along_worst_axis_1e-16_ohm_m2": 8.48}, "ground_state": {"method": "r²SCAN", "program": "dft", "energy_above_hull_meV_per_atom": 20, "magnetic_order": "none"}, "notes_on_the_results": {"notes": ["The plasma frequency is 6.40 eV in the ab plane and 6.37 along c, with a root mean square of 6.39. On their own k-mesh, these sums have 0.36 states per eV and atom at the Fermi level.", "The resistivity times λ is 8.42 × 10⁻¹⁶ Ω m² in the ab plane and 8.48 along c, with a harmonic mean of 8.44."]}, "run_times": {"this_property": ["r²SCAN single point with band energies, 2 runs (8 atoms, 675 k-points): 10 s (bands at 111 k-points) and 14 s (bands at 264 k-points) on 4 vCPUs (AMD EPYC).", "r²SCAN single point with band energies, 3 runs (8 atoms, 675 k-points): from 5 s (bands at 320 k-points) to 11 s (bands at 765 k-points) on 16 vCPUs (AMD EPYC), summing to 24 s.", "BoltzTraP2, band interpolation and Boltzmann transport, 3 runs (8 atoms, 5 bands): from 9 s (111 irreducible k-points) to 11 s (765 irreducible k-points) on 4 vCPUs (AMD EPYC), summing to 29 s.", "Together these used 9.9 vCPU-minutes."]}}